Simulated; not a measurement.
{"film": "RuSi", "face": "CsCl-type RuSi(110)", "precursor": "RuCl4", "co_reactants": ["SiH4", "H2"], "about": "A calculated cycle of thermal atomic layer deposition (ALD), in growth on one face of the film itself, so it says nothing of nucleation on another material. Its values are calculated, and use a measurement only where they say so. The precursor and the process may never have been tried, and volatility wasn't calculated. * marks an adsorbed species, (g) a gas and (s) a solid. Formulas show which atoms are joined, and no multiple bonds.", "caveat": "In rev-vdW-DF2's tests of this slab with Cl, CO and an adatom, a finer k-mesh than the energies' moved an energy of adsorption by up to 0.03 eV (1.5%), a wider cell (where the site was the same) by 0.02 eV (1.1%), and more held layers by 0.04 eV (2.2%), where the percentages are of those energies' mean size. The film is taken to be this form of the crystal, though it may grow in another, or be amorphous.", "series": ["Thermal ALD on CsCl-type RuSi(110) with SiH4 and then H2, in which the metal's precursor changes", "Thermal ALD on CsCl-type RuSi(110) from RuCl4, in which the co-reactant changes", "Thermal ALD from RuCl4 and SiH4 and then H2, in which the film or its face changes"], "conditions": "RuCl4 at 10 Pa for 2 s, then SiH4 at 100 Pa for 10 s, then H2 at 100 Pa for 10 s, each followed by 5 s in vacuum. Single RuCl4 units are in equilibrium with larger molecules, which are taken to land as such units with no barrier.", "method": {"slab": "The slab was cut from the crystal at rev-vdW-DF2's lattice (a = 2.931 Å), and is 6.3 Å thick, with its lowest 50% of atoms held and Ru and Si outermost. In rev-vdW-DF2 it had the lowest surface energy of 8 endings of 5 low-index faces that aren't polar, each in its smallest cell, at chemical potentials midway between those of the film's equilibria with its two neighbouring solids.", "dft": "Plane-wave PAW DFT in our DFT code. Each adsorbed fragment and each step was calculated alone on a slab about 11 to 14 Å wide. Learned potentials proposed poses and paths, and rev-vdW-DF2 gave the structures and the adsorbates' harmonic vibrations. r²SCAN+rVV10, optB88-vdW and RPBE are single points on those. optB88-vdW is close kin to rev-vdW-DF2, so their agreement shows little. RPBE has no dispersion, and can leave a molecule unbound on those structures, which acts as a false barrier to its landing, so its kinetics means little for bulky precursors.", "network": "The steps were listed by rule: the loss of each ligand, the scissions of small fragments, chosen transfers of H and of ligands, and the ways to volatile products. A step outside that list may be faster. A metal complex or silane that any of our cycles doses is taken only in the pose in which it lands, even where a step makes it on the face. Some have a form that is lower by 0.2 to about 2 eV, so such a step can be far too slow.", "rates": "Harmonic transition-state theory, on the adsorbates' own modes less a saddle's lowest, with those under 50 cm⁻¹ raised to that, and ideal gases with their full entropy. There's no tunnelling, and equivalent paths count once. Diffusion and a molecule's landing in its adsorbed state are assumed to have no barrier. An atom joins or leaves a solid, with no barrier, as a bare adatom. On a flat face a lone one usually lies well above the solid, so the last ligand may leave more easily at a real step or island. A metal atom can also do so with one of the face's O, as at a kink, and in a further run with one halogen. Either can give etching, which may or may not be real. Where DFT's layers of a compound film's own elements, or of Al or Zn, gather into islands, atoms also pass straight between those and the solids, which can speed etching as well as growth, though a step's values are a lone adatom's. Other atoms first have to leave theirs.", "simulation": "Our own mean-field rate equations, with 15 sites a nm² and nothing fitted to measurements, ran from the clean face for up to 100 cycles. Residues can go on building up for thousands, so even a growth that isn't marked as still changing may later fall, or stop. By-products never return, one with a metal, Si or B but no C or H leaves no faster than its vapour pressure in that functional allows (where it isn't also a reactant, and the calculated solids and 100 Pa of O2 can make it up; RPBE's is often many powers of ten above the others', and can give false etching), and the face keeps its structure. In a cycle, residues stay on top and block the face, and a solid that their chemical potentials favour is only noted. The precursor was also run by itself, on the steps that all its cycles on this face share, and once more with its metal's carbides, nitrides, oxides and phosphides free to grow and one atomic layer of the film within reach. Any carbon of its own can also become graphite, with no barrier, in a third such run, and in no other. In those three its own O, and its N except on a nitride, are crowded as its other fragments are. No other solid has a surface of its own, so the model can miss the growth of an oxide that ends a real window. The cycles ended sooner only where they repeated exactly, or were very slow to integrate. Any others are marked as still changing if their deposit varied by over 5% plus 0.005 atoms a nm² in the last 30, unless they swing. A swing's mean can depend on the time steps. The metal and each calculated compound of the film's two elements can grow, with no barrier to nucleation or to mixing, though a bare metal atom reaches a compound only through its pure solid, and one atomic layer of the earlier film can react in each cycle, or in the whole of a reactant's run by itself. Many windows rest on that depth. Si or B that nothing takes up stays adsorbed, so its dose limits itself by assumption. Bare foreign adatoms that are under 1e-20 a site name no solid, unless the face also holds islands of them, or bare carbon chains. A gas whose solids weren't calculated is assumed to have another halide's vapour pressure: RuCl3 takes RuI3's. In rev-vdW-DF2 at 300 °C, 37 pairs of one metal's like chlorides, bromides and iodides, of which at least one was under 100 Pa, differed by a mean 0.8 powers of ten (6% of the free energy of vaporisation), and Mo's and Rh's fluorides by up to 4.", "crowding": "A fragment's binding weakens as in DFT's layers of it, or of one with the same two or more atoms other than H, and steeply beyond the densest, which a small cell can make too sharp for a large ligand. Any other, and NH3, is raised by the layer's spreading pressure times its van der Waals footprint, and if it's volatile by at most its binding. Any attraction in DFT's layers is left out, unless single atoms gather into islands. A gas with a calculated vapour pressure counts as volatile above 1e-4 Pa, a sharp switch that can itself start or stop the growth. Only this cycle's own layers lend their curves, so another cycle on this face may crowd the same fragment differently. A molecule that may lie on top of the layer takes almost no room, so one that evaporates slowly can pile up past a layer. A metal complex's saddle is raised as its reactants are, and any other by the mean of its two sides. There are no hydrogen bonds between unlike species, so NH3 and H2O are hindered too much. In 5678 of our rev-vdW-DF2 calculations of a fragment or a saddle in a layer of another, made after this rule was chosen, the mean rise was 0.52 eV, and 0.80 eV by this rule, whose mean error was 0.50 eV (77% of the rises' mean size). 40% of those layers were of O, CO, Cl or F, and 75% on pure metals. A full layer can jam, since a step's products need their whole size in it, which can give a false lack of growth. Growth can be very sensitive to those sizes: making one residue 7% smaller cut one cycle's a hundredfold, and giving fragments that differ only in H their own sizes, in place of one, moved some onsets by over 200 K, in several functionals alike. The model also assumes that H crowds only H, that bare metal atoms crowd only each other, that a co-reactant's own O, N, halogen, Si, B, Al or Zn species crowd only each other (but for O beside a halide or oxide precursor), and that all the rest crowd each other. In DFT's layers those groups do crowd each other. The assumption stands in for a real layer's defects and for reactions on top of it, so the groups' amounts can add up to more than a real face holds. One further run has a single group."}, "checks_against_measurements": ["This model missed our pass mark against published processes (70% of each outcome right, and temperatures within 50 K, better than guessing their median and 75% in order). So did an earlier version, whose cases guided its changes. It ran at its own doses, on flat faces, and is fitted to no case, but wasn't built blind to any. Growth counted, self-limited or not, at any temperature that the paper tried, unless one foreign solid stayed favoured. The figures are rev-vdW-DF2's. Its new cases are too few for a pass. Of 6 processes that grew the metal, it grew it in 3, but all of those are just old cases with one more dose. In 6 that grew an oxide or a nitride, it grew no metal, but nothing else either. For 7 precursors, its temperatures of decomposition were a mean 219 K from the published ones (42% of the absolute temperature; +162 K with its sign), or 120 K (23%; +40 K) if their carbon can become graphite, against 85 K for guessing their median. Many of the published ones are only upper bounds, and one is disputed. On the old cases, which are no test of the changes, it grew the metal in 19 of the 24 that did (RPBE in 4, and rev-vdW-DF2 in 2 if every adsorbate crowds every other), and wrongly in 3 of the 11 that didn't. It was off by 78 K (16%; +58 K) in 18 lowest reported temperatures of growth, against 47 K for guessing, and by 267 K (50%; +255 K) in 8 of decomposition, or 126 K (24%; +37 K) with graphite, against 86 K. Temperatures outside 50 to 650 °C count as those ends, and without graphite 9 of the 15 precursors didn't decompose below 650 °C. Most of the processes that grew the metal burn the ligands of Ru, Rh or Ir, and none confirms the model's growth from a chloride, or of a silicide or an aluminide.", "Against the tabulated enthalpies of 26 whole reactions of 12 precursors (halides, carbonyls and RuO₄), for each molecule of precursor, the mean absolute error was 1.57 eV (47% of the mean size) in rev-vdW-DF2, 1.59 (47%) in r²SCAN+rVV10, 1.94 (57%) in optB88-vdW and 1.76 (52%) in RPBE. Every one was too far uphill in every method, so the methods' spread doesn't show this error. VASP repeated three of them in all but RPBE, and was a further 0.05 to 0.36 eV uphill (2% to 13% of the error). In rev-vdW-DF2, 93 differences between them of over 0.3 eV (5.1 on average) were 15% off, and 95% had the right sign. So rev-vdW-DF2 missed our pass mark (0.5 eV and 15%). For 3 that burn two precursors' ligands, the mean absolute error was 5.53 eV (8.9% of the mean size) in rev-vdW-DF2, 4.46 (7.1%) in r²SCAN+rVV10, 5.67 (9.1%) in optB88-vdW and 4.88 (7.8%) in RPBE. So rev-vdW-DF2 missed our pass mark (the same).", "Against 15 barriers of small molecules on Ru, Rh, Ir and NiAl, derived from measurements (three are those of functionals that match molecular beams, one of them RPBE), the mean absolute error was 0.41 eV (46% of the mean size) in rev-vdW-DF2, 0.50 (55%) in r²SCAN+rVV10, 0.35 (39%) in optB88-vdW and 0.16 (18%) in RPBE. On average rev-vdW-DF2 put the 7 from the gas 0.56 eV (77%) too low, the 5 splittings on the surface 0.29 eV (31%) too low and the 3 recombinations 0.28 eV (22%) too high. In rev-vdW-DF2, 29 differences between them of over 0.2 eV (0.87 on average) were 58% off, and 86% had the right sign. So rev-vdW-DF2 missed our pass mark (0.2 eV and 25%, with differences under 50% off and 85% right in sign). RPBE met it. Trends between faces are barely tested. No measured case had a halogen, a precursor or a large ligand, or was on Mo or a silicide.", "Against 9 binding energies of H, O and small molecules on Ru, Rh and Ir, derived from measurements, the mean absolute error was 0.33 eV (29% of the mean size) in rev-vdW-DF2, 0.49 (43%) in r²SCAN+rVV10, 0.33 (29%) in optB88-vdW and 0.29 (25%) in RPBE. In rev-vdW-DF2, all of them were too strong. RPBE's error is mostly that of NH₃ and two alkanes, which it binds too weakly or not at all. In rev-vdW-DF2, 7 differences between them of over 0.2 eV (0.61 on average) were 25% off, and 100% had the right sign. So rev-vdW-DF2 missed our pass mark (0.2 eV and 25%, with differences under 50% off and 85% right in sign). Trends between faces are barely tested. No measured case had a halogen, a precursor or a large ligand, or was on Mo or a compound."], "this_network": {"fragments": 25, "steps": {"with a saddle": 31, "with no saddle on their lowest proposed path": 1, "with an estimated top": 2, "dropped, since a fragment of theirs falls apart by itself": 1}, "layers": 7}, "how_steps_are_given": "Each functional's list is the reaction energy and the barrier (electronic, in eV), and log10 of the rate constant per second at 200, 300 and 400 °C. All are for the bare face, and count from reactants that lie apart, so crowding changes them. A rate is the constant times each reactant's coverage, and a landing's is for one site at its dose's pressure. The bonds and the prefactor are rev-vdW-DF2's, and the prefactor goes with the electronic barrier at 300 °C. The lists of fastest steps rank only scissions, chosen transfers and desorption, and not additions or most other reverse steps, which may be faster.", "cycle": {"simulation": "rev-vdW-DF2's at 200 °C", "outcome": "self-limited growth, off the film's composition", "its last cycle's balance for each Ru atom, to two figures, without traces but with side reactions, which an endless supply of gas can make huge": "0.93 RuCl4(g) + 3.3 SiH4(g) → 0.5 Ru2Si3(s) + 0.11 SiCl4(g) + 0.18 SiHCl3(g) + 0.38 SiH2Cl2(g) + 1.1 SiCl2(g) + 6.1 H2(g)", "route": "One closed route along that cycle's net flows, for one unit of Ru2Si3. Others run beside it, so its net reaction needn't be the balance. On balance this route takes up no H2.", "net": {"reaction": "2 RuCl4(g) + 7 SiH4(g) → Ru2Si3(s) + 4 SiCl2(g) + 14 H2(g)", "electronic energy, and free energy at 200, 300 and 400 °C with each gas at 1 bar, in eV": {"rev-vdW-DF2": [-8.24, -13.7, -14.72, -15.77], "r²SCAN+rVV10": [-7.05, -12.51, -13.53, -14.58], "optB88-vdW": [-7.39, -12.85, -13.87, -14.91], "RPBE": [-6.77, -12.23, -13.25, -14.29]}, "agreement": "The functionals agree on the sign at 300 °C, where they differ by up to 1.47 eV, or 11% of its mean size.", "by_other_methods": {"about": "Enthalpy at 298 K, partly from measurement. The gases and the solid's free atoms are in each method, in Gaussians, with rev-vdW-DF2's vibrations. The atoms condense by their elements' measured enthalpies of sublimation (CRC Handbook, 2000), and a compound forms from its elements in rev-vdW-DF2. It has no spin–orbit coupling, whose lowering of a heavy atom would put deposition further downhill. No rate or simulation uses it. Against the tabulated enthalpies of 12 reductions of gaseous halides and oxides by H₂, the mean absolute error was 0.46 eV (20% of the mean size) in ωB97M-V, 0.55 (23%) in ωB97M(2) and 0.35 (15%) in CCSD(T). So ωB97M-V missed our pass mark (0.5 eV and 15%). On the 26 reactions by which the slabs' methods were checked, the mean absolute error was 0.72 eV (21% of the mean size) in ωB97M-V, 0.85 (25%) in ωB97M(2) and 0.32 (9.4%) in CCSD(T). On the 3 that burn ligands, the mean absolute error was 1.68 eV (2.7% of the mean size) in ωB97M-V, 1.68 (2.7%) in ωB97M(2) and 0.32 (2.1%) in CCSD(T) (on the 1 that gave a value). No scored case had Rh or Ir.", "enthalpy_at_25_°C_eV": {"CCSD(T)": -9.87, "ωB97M-V": -10.05, "ωB97M(2)": -8.93}}}, "doses": [{"dose": "RuCl4", "sum": "2 RuCl4(g) + 6 Si* → 2 RuSi(s) + 4 SiCl2(g)", "steps": [{"step": "RuCl4(g) → RuCl4*", "times": "2", "rev-vdW-DF2": [-4.35, 0.0, 3.7, 3.7, 3.6], "r²SCAN+rVV10": [-4.6, 0.0, 3.3, 3.7, 3.6], "optB88-vdW": [-4.27, 0.0, 3.7, 3.7, 3.6], "RPBE": [-2.34, 0.0, 3.7, 3.7, 3.6]}, {"step": "RuCl4* → RuCl3* + Cl*", "times": "2", "note": "In DFT further bonds parted beyond its top.", "rev-vdW-DF2": [0.02, 0.36, 9.5, 10.1, 10.6], "r²SCAN+rVV10": [0.07, 0.35, 9.6, 10.3, 10.7], "optB88-vdW": [0.02, 0.39, 9.2, 9.9, 10.4], "RPBE": [-0.29, 0.33, 9.8, 10.4, 10.8], "bonds_at_the_saddle": "Ru–Cl 2.83 Å", "log10_prefactor": 13.3}, {"step": "RuCl3* → RuCl2* + Cl*", "times": "2", "rev-vdW-DF2": [-0.17, 0.35, 9.5, 10.2, 10.6], "r²SCAN+rVV10": [-0.21, 0.35, 9.4, 10.1, 10.6], "optB88-vdW": [-0.13, 0.35, 9.5, 10.1, 10.6], "RPBE": [-0.06, 0.51, 7.8, 8.7, 9.4], "bonds_at_the_saddle": "Ru–Cl 3.47 Å", "log10_prefactor": 13.2}, {"step": "RuCl2* → RuCl* + Cl*", "times": "2", "rev-vdW-DF2": [0.56, 3.4, 5.1, 6.3], "r²SCAN+rVV10": [0.65, 0.88, 3.9, 5.5, 6.7], "optB88-vdW": [0.55, 0.89, 3.7, 5.4, 6.6], "RPBE": [0.38, 0.87, 4.0, 5.6, 6.7], "bonds_at_the_saddle": "Ru–Cl 3.66 Å", "log10_prefactor": 13.2}, {"step": "RuCl* → Ru* + Cl*", "times": "2", "rev-vdW-DF2": [0.81, 0.86, 3.4, 5.0, 6.1], "r²SCAN+rVV10": [0.69, 0.73, 4.7, 6.1, 7.0], "optB88-vdW": [0.83, 0.86, 3.4, 5.0, 6.1], "RPBE": [0.95, 0.96, 2.3, 4.1, 5.4], "bonds_at_the_saddle": "Ru–Cl 4.24 Å", "log10_prefactor": 12.5}, {"step": "Ru* → Ru(s)", "times": "2", "reaction_energy_eV": {"rev-vdW-DF2": -1.86, "r²SCAN+rVV10": -1.65, "optB88-vdW": -1.77, "RPBE": -1.63}}, {"step": "2/3 Ru(s) + Si* → 1/3 Ru2Si3(s)", "times": "3", "reaction_energy_eV": {"rev-vdW-DF2": -1.12, "r²SCAN+rVV10": -1.31, "optB88-vdW": -1.09, "RPBE": -1.26}}, {"step": "Ru2Si3(s) → 2 RuSi(s) + Si*", "reaction_energy_eV": {"rev-vdW-DF2": 0.74, "r²SCAN+rVV10": 0.75, "optB88-vdW": 0.87, "RPBE": 0.83}}, {"step": "Cl* + Si* → SiCl*", "times": "4", "rev-vdW-DF2": [-0.71, 0.11, 11.0, 11.2, 11.4], "r²SCAN+rVV10": [-0.86, 0.13, 10.8, 11.1, 11.2], "optB88-vdW": [-0.72, 0.08, 11.3, 11.5, 11.6], "RPBE": [-1.0, 0.05, 11.7, 11.8, 11.8], "bonds_at_the_saddle": "Si–Cl 2.49 Å", "log10_prefactor": 12.2}, {"step": "SiCl* + Cl* → SiCl2*", "times": "4", "rev-vdW-DF2": [-0.42, 0.13, 10.8, 11.0, 11.2], "r²SCAN+rVV10": [-0.42, 0.17, 10.4, 10.7, 10.9], "optB88-vdW": [-0.49, 0.09, 11.2, 11.4, 11.5], "RPBE": [-0.52, 0.13, 10.8, 11.0, 11.2], "bonds_at_the_saddle": "Si–Cl 2.58 Å", "log10_prefactor": 12.2}, {"step": "SiCl2* → SiCl2(g)", "times": "4", "rev-vdW-DF2": [2.54, 2.54, -9.3, -4.8, -1.6], "r²SCAN+rVV10": [2.88, 2.88, -12.9, -7.7, -4.1], "optB88-vdW": [2.48, 2.48, -8.6, -4.2, -1.1], "RPBE": [1.82, 1.82, -1.5, 1.6, 3.8], "log10_prefactor": 17.6}]}, {"dose": "SiH4", "sum": "2 RuSi(s) + 7 SiH4(g) → Ru2Si3(s) + 14 H2(g) + 6 Si*", "steps": [{"step": "SiH4(g) → SiH4*", "times": "7", "rev-vdW-DF2": [-1.57, 0.0, 5.2, 5.1, 5.1], "r²SCAN+rVV10": [-1.78, 0.0, 5.2, 5.1, 5.1], "optB88-vdW": [-1.37, 0.0, 5.2, 5.1, 5.1], "RPBE": [-0.94, 0.0, 5.2, 5.1, 5.1]}, {"step": "SiH4* → SiH3* + H*, with no saddle by assumption", "times": "7", "note": "Many starts of SiH4* fell apart as they relaxed on the learned potential PET-MAD, so the simulation lets it split and rejoin with no saddle, beside any path that has one. DFT didn't test that.", "reaction_energy_eV": {"rev-vdW-DF2": 0.0, "r²SCAN+rVV10": 0.05, "optB88-vdW": -0.03, "RPBE": 0.03}}, {"step": "SiH3* → SiH2* + H*", "times": "7", "rev-vdW-DF2": [0.3, 0.61, 7.8, 8.9, 9.6], "r²SCAN+rVV10": [0.36, 0.72, 6.7, 7.9, 8.8], "optB88-vdW": [0.3, 0.64, 7.5, 8.6, 9.4], "RPBE": [0.33, 0.67, 7.2, 8.4, 9.2], "bonds_at_the_saddle": "Si–H 3.53 Å", "log10_prefactor": 14.2}, {"step": "SiH2* → SiH* + H*", "times": "7", "rev-vdW-DF2": [0.11, 0.44, 9.3, 10.0, 10.5], "r²SCAN+rVV10": [0.06, 0.43, 9.4, 10.1, 10.6], "optB88-vdW": [0.2, 0.55, 8.2, 9.1, 9.7], "RPBE": [0.21, 0.57, 8.0, 9.0, 9.6], "bonds_at_the_saddle": "Si–H 3.46 Å", "log10_prefactor": 13.9}, {"step": "SiH* → Si* + H*", "times": "7", "rev-vdW-DF2": [0.17, 0.42, 9.6, 10.3, 10.8], "r²SCAN+rVV10": [0.28, 0.58, 8.0, 9.0, 9.7], "optB88-vdW": [0.19, 0.46, 9.2, 9.9, 10.5], "RPBE": [0.26, 0.51, 8.6, 9.5, 10.1], "bonds_at_the_saddle": "Si–H 2.82 Å", "log10_prefactor": 14.0}, {"step": "2 RuSi(s) + Si* → Ru2Si3(s)", "reaction_energy_eV": {"rev-vdW-DF2": -0.74, "r²SCAN+rVV10": -0.75, "optB88-vdW": -0.87, "RPBE": -0.83}}, {"step": "2 H* → H2*", "times": "14", "rev-vdW-DF2": [0.1, 0.2, 10.9, 11.2, 11.5], "r²SCAN+rVV10": [0.07, 0.17, 11.2, 11.5, 11.7], "optB88-vdW": [0.12, 0.24, 10.4, 10.8, 11.2], "RPBE": [0.05, 0.16, 11.3, 11.6, 11.8], "bonds_at_the_saddle": "H–H 1.32 Å", "log10_prefactor": 12.9}, {"step": "H2* → H2(g)", "times": "14", "rev-vdW-DF2": [0.35, 0.35, 11.5, 12.1, 12.4], "r²SCAN+rVV10": [0.48, 0.48, 10.1, 10.9, 11.4], "optB88-vdW": [0.26, 0.26, 12.5, 12.8, 13.1], "RPBE": [0.13, 0.13, 13.0, 13.1, 13.1], "log10_prefactor": 15.1}]}]}, "competing_reactions": {"fastest_steps_of_each_reactant_and_ligand": {"RuCl4*": [{"step": "RuCl4* → RuCl3* + Cl*", "values": "as above"}, {"step": "RuCl4* + Si* → RuCl3* + SiCl*", "rev-vdW-DF2": [-0.69, 0.48, 7.5, 8.3, 9.0], "r²SCAN+rVV10": [-0.79, 0.46, 7.7, 8.5, 9.1], "optB88-vdW": [-0.7, 0.45, 7.8, 8.7, 9.2], "RPBE": [-1.29, 0.43, 8.0, 8.8, 9.4], "bonds_at_the_saddle": "Ru–Cl 2.41 Å, Cl–Si 2.29 Å", "log10_prefactor": 12.6}, {"step": "RuCl4* + SiH3* → RuCl3* + SiH3Cl*", "note": "Its top is the highest of several saddles.", "rev-vdW-DF2": [-0.32, 0.59, 6.7, 7.8, 8.6], "r²SCAN+rVV10": [-0.36, 0.5, 7.8, 8.6, 9.3], "optB88-vdW": [-0.28, 0.61, 6.6, 7.7, 8.4], "RPBE": [-0.77, 0.4, 8.8, 9.5, 10.0], "bonds_at_the_saddle": "Ru–Cl 3.33 Å, Cl–Si 2.11 Å", "log10_prefactor": 13.0}, {"step": "RuCl4* → RuCl4(g)", "rev-vdW-DF2": [4.35, 4.35, -27.2, -19.4, -13.9], "r²SCAN+rVV10": [4.6, 4.6, -29.9, -21.6, -15.8], "optB88-vdW": [4.27, 4.27, -26.4, -18.6, -13.2], "RPBE": [2.34, 2.34, -5.8, -1.7, 1.2], "log10_prefactor": 18.9}], "SiH4*": [{"step": "SiH4* → SiH3* + H*, with no saddle by assumption", "values": "as above"}, {"step": "SiH4* → SiH3* + H*", "rev-vdW-DF2": [0.0, 0.35, 10.1, 10.7, 11.2], "r²SCAN+rVV10": [0.05, 0.44, 9.2, 9.9, 10.5], "optB88-vdW": [-0.03, 0.36, 10.1, 10.7, 11.2], "RPBE": [0.03, 0.41, 9.6, 10.3, 10.8], "bonds_at_the_saddle": "Si–H 3.26 Å", "log10_prefactor": 13.9}, {"step": "SiH4* + Cl* → SiH3* + HCl*", "note": "Its lowest proposed path had no saddle. Any further barrier is the height of a pose on that path over the lowest one.", "rev-vdW-DF2": [0.74, 0.74, 6.0, 7.5, 8.6], "r²SCAN+rVV10": [0.8, 0.8, 5.4, 7.0, 8.2], "optB88-vdW": [0.69, 0.69, 6.5, 7.9, 8.9], "RPBE": [0.62, 0.62, 7.2, 8.5, 9.3], "log10_prefactor": 14.0}, {"step": "SiH4* → SiH4(g)", "rev-vdW-DF2": [1.57, 1.57, -0.4, 2.4, 4.4], "r²SCAN+rVV10": [1.78, 1.78, -2.7, 0.5, 2.8], "optB88-vdW": [1.37, 1.37, 1.7, 4.2, 5.9], "RPBE": [0.94, 0.94, 6.3, 7.9, 9.1], "log10_prefactor": 16.2}], "H2*": [{"step": "H2* → 2 H*", "rev-vdW-DF2": [-0.1, 0.09, 12.7, 12.8, 12.8], "r²SCAN+rVV10": [-0.07, 0.09, 12.7, 12.8, 12.8], "optB88-vdW": [-0.12, 0.12, 12.4, 12.5, 12.6], "RPBE": [-0.05, 0.1, 12.6, 12.7, 12.8], "bonds_at_the_saddle": "H–H 1.32 Å", "log10_prefactor": 13.6}, {"step": "H2* → H2(g)", "values": "as above"}, {"step": "H2* + Cl* → HCl* + H*", "rev-vdW-DF2": [0.63, 0.76, 5.2, 6.4, 7.3], "r²SCAN+rVV10": [0.67, 0.84, 4.4, 5.8, 6.8], "optB88-vdW": [0.6, 0.74, 5.4, 6.6, 7.5], "RPBE": [0.54, 0.72, 5.7, 6.8, 7.7], "bonds_at_the_saddle": "H–H 1.17 Å, H–Cl 1.51 Å", "log10_prefactor": 13.1}]}, "the_precursor_alone": {"about": "One dose and purge of the precursor on the clean face at 400 °C, in rev-vdW-DF2's simulation.", "gases_given_off_less_taken_up_per_nm2": {"Cl2(g)": 44, "RuCl4(g)": -32, "SiCl4(g)": 7.5, "RuCl3(g)": 0.031}, "left_on_each_nm2": {"Cl*": 8.2}, "doubt": "For its gases to leave at 400 °C, the model's crowding has to weaken their binding: Cl2's by at least 1.1 eV. On a real face they may stay, or react in another way.", "one_of_its_routes": "RuCl4(g) → Ru(s) + 2 Cl2(g)", "steps": [{"step": "RuCl4(g) → RuCl4*", "values": "as above"}, {"step": "RuCl4* → RuCl3* + Cl*", "values": "as above"}, {"step": "RuCl3* → RuCl2* + Cl*", "values": "as above"}, {"step": "RuCl2* → RuCl* + Cl*", "values": "as above"}, {"step": "RuCl* → Ru* + Cl*", "values": "as above"}, {"step": "2 Cl* → Cl2(g)", "times": "2", "note": "No minimum was found for Cl2*, whose pieces stand for it.", "rev-vdW-DF2": [3.25, 3.25, -19.3, -13.4, -9.3], "r²SCAN+rVV10": [3.52, 3.52, -22.2, -15.8, -11.3], "optB88-vdW": [3.24, 3.24, -19.2, -13.3, -9.2], "RPBE": [2.45, 2.45, -10.7, -6.3, -3.2], "log10_prefactor": 15.2}, {"step": "Ru* → Ru(s)", "values": "as above"}]}, "by_thermodynamics": {"about": "Each reactant's most favourable overall reaction by itself or with the film, whatever its rate, among the calculated solids and this network's gases, by rev-vdW-DF2's free energy at 300 °C.", "RuCl4": {"reaction": "RuSi(s) + RuCl4(g) → 2 Ru(s) + SiCl4(g)", "electronic energy, and free energy at 200, 300 and 400 °C with each gas at 1 bar, in eV": {"rev-vdW-DF2": [-3.69, -3.5, -3.47, -3.43], "r²SCAN+rVV10": [-3.68, -3.49, -3.46, -3.42], "optB88-vdW": [-3.74, -3.56, -3.53, -3.49], "RPBE": [-3.27, -3.08, -3.05, -3.01]}, "agreement": "The functionals agree on the sign at 300 °C, where they differ by up to 0.48 eV, or 14% of its mean size."}, "SiH4": {"reaction": "2 RuSi(s) + SiH4(g) → Ru2Si3(s) + 2 H2(g)", "electronic energy, and free energy at 200, 300 and 400 °C with each gas at 1 bar, in eV": {"rev-vdW-DF2": [-0.82, -1.31, -1.4, -1.49], "r²SCAN+rVV10": [-0.67, -1.16, -1.25, -1.34], "optB88-vdW": [-0.82, -1.3, -1.39, -1.49], "RPBE": [-0.56, -1.05, -1.14, -1.23]}, "agreement": "The functionals agree on the sign at 300 °C, where they differ by up to 0.26 eV, or 20% of its mean size."}, "H2": "none"}, "decomposition_in_the_gas": {"method": "Single points in Gaussian bases in our DFT code, on PBE0-D3(BJ) structures, for the single steps that a search with the learned potential OrbMol-v2 found likeliest. Saddles have transition-state theory's rates, and bonds that break without one a ceiling, from rejoining at every collision. The rates are for 10 Pa of the vapour in 100 Pa of N2, and are forward ones alone, so less is lost where the products rejoin. Surfaces, chains and routes of several steps aren't counted, and can be far faster. Against 5 measured rates of silanes' and aluminium alkyls' eliminations at high pressure, the rates were off by a mean factor of 18.1 in ωB97M-V, 19.8 in PBE0-D3(BJ) and 86.0 in r²SCAN-D4. As free-energy barriers, in ωB97M-V, 8 differences between them of over 0.2 eV (0.68 on average) were 29% off, and 100% had the right sign. So ωB97M-V missed our pass mark (tenfold, with differences under 50% off and 85% right in sign). No transition metal's rate was checked, nor the slowing at low pressure. These rates aren't in the simulation.", "RuCl4": {"fastest_at_400_°C": "RuCl4 → RuCl3 + Cl", "doubts": ["Some of these results are doubtful; see the notes after them."], "log10 of a ceiling on the calculated channels' forward rate per second at 200, 300 and 400 °C": {"ωB97M-V": [-10.2, -6.2, -3.5], "PBE0-D3(BJ)": [-10.6, -6.5, -3.8], "r²SCAN-D4": [-12.3, -7.9, -4.9], "ωB97M(2)": [-12.5, -8.1, -5.0], "CCSD(T)": [-9.8, -5.9, -3.2]}, "notes_on_the_results": {"doubts": ["The fastest channel, RuCl4 → RuCl3 + Cl, needs a change of spin, so its real rate may be lower by many powers of ten."]}}, "SiH4": {"fastest_at_400_°C": "SiH4 → SiH2 + H2", "doubts": ["This molecule is one of the check's. At 837 °C and high pressure, ωB97M-V's rate for single molecules is 7.4 times too slow."], "log10 of the calculated channels' forward rate per second at 200, 300 and 400 °C": {"ωB97M-V": [-13.9, -9.4, -6.3], "PBE0-D3(BJ)": [-14.8, -10.2, -6.9], "r²SCAN-D4": [-15.2, -10.5, -7.2], "ωB97M(2)": [-14.9, -10.2, -7.0], "CCSD(T)": [-14.4, -9.8, -6.7]}}, "H2": {"fastest_at_400_°C": "H2 → 2 H", "log10 of a ceiling on the calculated channels' forward rate per second at 200, 300 and 400 °C": {"ωB97M-V": [-39.8, -31.6, -25.8], "PBE0-D3(BJ)": [-38.0, -30.1, -24.5], "r²SCAN-D4": [-39.4, -31.3, -25.6], "ωB97M(2)": [-39.8, -31.6, -25.8], "CCSD(T)": [-40.2, -31.9, -26.1]}}}}, "simulated_growth": {"about": "Simulated every 25 °C. Growth is the metal's atoms a nm² in the last cycle, and counts from 0.15. It's unlimited, as in chemical vapour deposition, if it's over 30 or if a dose of the precursor by itself still deposits over a quarter as much after 200 to 1,900 s of it, on the shared steps, which lack any traps or routes that this cycle's add. That deposit may then still be changing, by tenfold or more. What one reactant deposits otherwise is named at about that share, and etching is a net loss of the metal. Such rates assume an endless supply of gas. Self-limited growth needn't be saturated, since the cycle may clear the residues that stop a reactant by itself. A window is where growth is self-limited, the metal's share of the deposit is within 9 at.% of the film's, the precursor doesn't go on depositing with its residues, and no foreign solid is named. One is named only if it's favoured at the end of every dose (in unlimited growth, of the precursor's), among the elements and the incomplete set of compounds, nearly all binary, that were calculated. The face also has to hold over one atom a nm² of each of its foreign elements, even if only in whole ligands, so a solid may be favoured within a window too. Of several, the one that gains most for each of its atoms is named, though another may be more stable. All four functionals put every checked deposition from a halide, a carbonyl or RuO4 too far uphill, by about half of its enthalpy's mean size, so a lack of growth, or etching, may be false even where they agree.", "doubt": "Any metal from the precursor by itself grows at this compound face's rates, though it would soon cover the face, so such growth may be false. RuCl3 (which is assumed to be as volatile as RuI3) leaves as fast as its vapour pressure in the model allows at 400 to 600 °C in rev-vdW-DF2; 375 to 600 °C in r²SCAN+rVV10; 425 to 625 °C in optB88-vdW. That rate is an upper bound, and the pressure can be several powers of ten off, so any etching, onset or end of growth there is unsure. Each functional takes free RuCl4 at its own lowest spin, with 0 unpaired electrons in rev-vdW-DF2, but 4 in r²SCAN+rVV10. On the face they all began from rev-vdW-DF2's spin, so one that favours another may bind it too weakly, by up to several tenths of an eV. In rev-vdW-DF2 at 250 to 400 °C a dose converts or removes nearly all of the main solid in the one layer within reach, so with a deeper reach it might go on.", "rev-vdW-DF2": {"outcomes": {"50 to 225 °C": "self-limited growth, off the film's composition", "250 to 350 °C": "self-limited growth, off the film's composition; a dose converts or removes nearly all of the main solid within reach, so the amounts may depend on that assumed depth", "375 to 450 °C": "unlimited growth, off the film's composition; a dose converts or removes nearly all of the main solid within reach, so the amounts may depend on that assumed depth", "475 to 650 °C": "unlimited growth, off the film's composition"}, "°C": [100, 150, 200, 250, 300, 350, 400], "Ru in a cycle": [3.5, 7.4, 7.7, 10, 11, 23, 44], "Si in a cycle": [5.3, 11, 12, 15, 16, 35, 66], "Ru from the precursor alone": [0, 0, 0.015, 0.05, 0.98, 4.9, 25]}, "r²SCAN+rVV10": {"outcomes": {"50 to 225 °C": "self-limited growth, off the film's composition", "250 to 400 °C": "self-limited growth, off the film's composition; a dose converts or removes nearly all of the main solid within reach, so the amounts may depend on that assumed depth", "425 to 525 °C": "unlimited growth, off the film's composition; a dose converts or removes nearly all of the main solid within reach, so the amounts may depend on that assumed depth", "550 to 650 °C": "unlimited growth, off the film's composition"}, "°C": [100, 150, 200, 250, 300, 350, 400], "Ru in a cycle": [3.7, 7.9, 7.9, 10, 10, 12, 25], "Si in a cycle": [5.6, 12, 12, 15, 15, 17, 38], "Ru from the precursor alone": [0, 0, 0, 0.03, 0.4, 2.0, 6.1]}, "optB88-vdW": {"outcomes": {"50 to 225 °C": "self-limited growth, off the film's composition", "250 to 350 °C": "self-limited growth, off the film's composition; a dose converts or removes nearly all of the main solid within reach, so the amounts may depend on that assumed depth", "375 to 450 °C": "unlimited growth, off the film's composition; a dose converts or removes nearly all of the main solid within reach, so the amounts may depend on that assumed depth", "475 to 650 °C": "unlimited growth, off the film's composition"}, "°C": [100, 150, 200, 250, 300, 350, 400], "Ru in a cycle": [5.5, 7.5, 7.6, 10, 13, 24, 38], "Si in a cycle": [8.3, 11, 11, 15, 20, 36, 58], "Ru from the precursor alone": [0, 0.014, 0.0058, 0.068, 1.1, 3.7, 17]}, "RPBE": {"outcomes": {"50 to 150 °C": "self-limited growth, off the film's composition", "175 to 425 °C": "self-limited growth, off the film's composition; a dose converts or removes nearly all of the main solid within reach, so the amounts may depend on that assumed depth", "450 to 500 °C": "unlimited growth, off the film's composition; a dose converts or removes nearly all of the main solid within reach, so the amounts may depend on that assumed depth", "525 to 650 °C": "unlimited growth, off the film's composition"}, "°C": [100, 150, 200, 250, 300, 350, 400], "Ru in a cycle": [3.3, 4.5, 3.4, 4.3, 5.4, 6.6, 7.8], "Si in a cycle": [5.0, 6.7, 5.2, 6.5, 8.1, 9.9, 12], "Ru from the precursor alone": [0, 0, 0, 0, 0, 0.012, 0.37]}, "rev-vdW-DF2, if every adsorbate crowds every other": {"50 to 100 °C": "no growth of RuSi", "125 to 275 °C": "self-limited growth, off the film's composition", "300 to 325 °C": "self-limited growth, off the film's composition; a dose converts or removes nearly all of the main solid within reach, so the amounts may depend on that assumed depth", "350 to 425 °C": "unlimited growth, off the film's composition; a dose converts or removes nearly all of the main solid within reach, so the amounts may depend on that assumed depth", "450 to 650 °C": "unlimited growth, off the film's composition"}, "rev-vdW-DF2, if a metal atom can join or leave the film with one halogen, as at a kink": {"50 to 175 °C": "self-limited growth, off the film's composition", "200 to 225 °C": "self-limited growth, off the film's composition; a dose converts or removes nearly all of the main solid within reach, so the amounts may depend on that assumed depth", "250 to 350 °C": "unlimited growth, off the film's composition; a dose converts or removes nearly all of the main solid within reach, so the amounts may depend on that assumed depth", "375 to 650 °C": "unlimited growth, off the film's composition"}}, "one_simulated_cycle": {"about": "Cycle 3 of rev-vdW-DF2's simulation at 200 °C, on each nm². Only the largest amounts are given.", "doses": [{"dose": "RuCl4", "gases_given_off_less_taken_up": {"RuCl4(g)": -7.2, "SiCl2(g)": 5.5, "SiCl4(g)": 0.85, "[RuCl4]2(g)": -0.26}, "left_after_its_purge": {"SiCl3*": 3.2, "Cl*": 2.9, "RuCl2*": 1.8, "SiCl2*": 0.068}, "change_in_solids": {"RuSi(s)": 7.8, "Ru2Si3(s)": -0.99}}, {"dose": "SiH4", "gases_given_off_less_taken_up": {"H2(g)": 47, "SiH4(g)": -26, "SiCl2(g)": 3.2, "SiH2Cl2(g)": 2.9, "SiHCl3(g)": 1.4, "SiH3Cl(g)": 0.11, "HCl(g)": 0.0068}, "left_after_its_purge": {"Si*": 14}, "change_in_solids": {"RuSi(s)": -7.8, "Ru2Si3(s)": 4.8}}, {"dose": "H2", "gases_given_off_less_taken_up": {}, "left_after_its_purge": {"Si*": 14}, "change_in_solids": {}}]}, "simulated_window_up_to_400_°C": {"rev-vdW-DF2": "none", "r²SCAN+rVV10": "none", "optB88-vdW": "none", "RPBE": "none", "agreement": "No functional has one.", "rev-vdW-DF2, if every adsorbate crowds every other": "none", "rev-vdW-DF2, if a metal atom can join or leave the film with one halogen, as at a kink": "none", "self-limited growth, without the window's other conditions": {"rev-vdW-DF2": "50 to 350 °C", "r²SCAN+rVV10": "50 to 400 °C", "optB88-vdW": "50 to 350 °C", "RPBE": "50 to 400 °C"}}}